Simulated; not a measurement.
{"formula": "Mg2Pt5In", "space_group": "Pbam", "property": "optical response and colour of a metal", "method": {"name": "r²SCAN", "program": "dft", "known_error": "In our tests on 21 metals, its reflectance near 633 nm missed the measured one by 4 percentage points in the median, but by 19 to 28 in copper, TiN and AuAl₂, and in an earlier test by 38 in VN."}, "notes": ["The spectrum is that of independent particles, without local fields or spin–orbit coupling. The free electrons' damping isn't calculated, but taken as 0.1 eV. The transitions between bands are smeared by 0.1 eV, and their lifetimes, which would smooth peaks and dips, are left out.", "A reflectance is a flat surface's at normal incidence, and the colour is that of its mirror reflection in daylight. They and ε are means over polarisations. The film is free-standing and has that mean ε, and the sunlight is AM1.5G. The sphere is far smaller than the wavelength, and a value for a range is a mean over photon energy.", "The lowest plasmon is taken as the first energy at which ε₁ rises through zero with an ε₂ under 2, or under 5 if that zero is sharp."], "structure": {"cell": {"a": 5.596, "b": 11.133, "c": 4.059}, "sites": [["Mg", "4g", 0.2109, 0.1375, 0], ["Pt", "2b", 0, 0, 0.5], ["Pt", "4g", 0.2304, 0.3813, 0], ["Pt", "4h", 0.0302, 0.7476, 0.5], ["In", "2d", 0, 0.5, 0.5]], "relaxed_in": "r²SCAN", "starting_structure": "a calculated one from the Alexandria database"}, "values": {"unscreened_plasma_energy_of_free_electrons_eV": 3.84, "least_unscreened_plasma_energy_over_polarisations_eV": 3.77, "polarisation_of_plasmon_and_onset": "none, as they are those of the mean ε", "lowest_plasmon_eV": null, "interband_onset_eV": null, "reflectance_percent": {"450 nm": 62, "550 nm": 68, "633 nm": 69, "650 nm": 68}, "permittivity_at_633_nm": {"ε1": -13, "ε2": 34}, "interband_ε2": {"0.5 eV": 55, "0.75 eV": 31, "1 eV": 38, "1.25 eV": 38, "1.5 eV": 45, "2 eV": 32, "3 eV": 12, "5 eV": 6.5}, "plasmonic_quality_−ε1/ε2_at_633_nm": 0.37, "colour_CIELAB": {"L*": 86, "a*": -1, "b*": 5, "C*": 5}, "sunlight_absorbed_by_an_opaque_piece_percent": 36, "daylight_through_a_10_nm_film_percent": 17, "width_of_hyperbolic_range_eV": 0.0, "absorption_of_a_small_sphere_in_water_um2_per_um3": {"400 to 700 nm": 14, "700 to 1350 nm": 3.2}, "mean_interband_ε2_from_800_to_2500_nm": 39}, "ground_state": {"method": "r²SCAN", "program": "dft", "energy_above_hull_meV_per_atom": 0, "magnetic_order": "none"}, "notes_on_the_results": {"notes": ["The free electrons' plasma energy is 3.84 eV (4.0 along a, 3.8 along b and 3.8 along c). The mean ε₁ first rises through zero at 0.76 eV, but with an ε₂ of 35 that is too damped to count as a plasmon. The mean ε has no plasmon up to 24 eV.", "Up to 8 eV, the mean ε₂ of the transitions between bands has a local peak of 47 at 1.6 eV. It is already over 1 at 0.3 eV, the lowest energy that is looked at, so no onset is given.", "At 633 nm, depending on the polarisation, it reflects 68% along a, 68% along b and 71% along c, a contrast of 3 points.", "The absorption of a small sphere of it in water has no strong, clear peak between 0.5 and 5 eV, but rises to 71 μm² per μm³ by 5 eV. The sphere's plasmon needs ε₁ near −3.5 and a small ε₂.", "From 5.75 eV to 6.00 eV, ε₁ is negative for one polarisation and positive for another, and that is the widest of several such stretches. But to count as hyperbolic it has to be larger in size than ε₂ in both, and no such range is 0.05 eV wide. Within that stretch it comes nearest at 5.92 eV, where ε is −0.72 + 5.3i along a, −0.26 + 5.4i along b and 0.13 + 5.8i along c."]}, "run_times": {"this_property": ["r²SCAN single point with independent-particle optics (16 atoms, 240 k-points, 120-point k-mesh for the optics, 251 bands, k·p interpolation between the k-points): 5.5 min on 4 vCPUs (AMD EPYC)."]}}